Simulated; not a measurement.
{"formula": "EuV2O2F8", "space_group": "P-1", "property": "orbital make-up of the electronic states", "method": {"name": "r²SCAN+rVV10, with Löwdin's projections of the states", "program": "our DFT code", "known_error": "In our tests on 61 crystals, our DFT code and VASP agreed within 0.05 eV on a centre and 1 point on a share nine times in ten, but another choice of orbitals often changes a share by 10 to 60% of itself, and typically moves a centre by 0.1 eV, or by 0.3 for an early metal's d and 0.7 for a metal's p."}, "notes": ["Our DFT code projects the states on free atoms' orbitals, made orthogonal by Löwdin's method, and our own script averages over energy, so counts and shares are approximate.", "A shell's centre is the mean energy of the middle 80% of its filled states, over all its element's atoms, and its marks are the means around their 10% and 90% points. Its count includes its share of the bonds, so a formally empty shell has one too.", "What a shell has below the lowest energy that is counted, as in the 2s bands of N, O and F, is left out, so its count can be short.", "Energies are from the Fermi level, and states are counted down to −12 eV. A shell may have gaps between its marks, so its centre is a mean and needn't be a level. Weight in a distant band can pull a mark far out, and the centre too.", "Densities of states are of both spins, and are converged to about 5%, except beside narrow peaks and in dips. Those at the Fermi level are averaged over about 0.1 eV, so beside a steep edge they take in its tail.", "The rest of the states lies in shells that aren't named, such as most elements' outer s, or in no orbital, as between the atoms. Most metals' empty p shells aren't projected on, so their neighbours' counts and shares take in part of that weight.", "The d shell of Eu is wide enough to take in part of the neighbours' states, so its weight in the filled states and at the Fermi level can be too high.", "These states are calculated without spin–orbit coupling, which would split Eu 4f.", "The remaining notes are on the crystal's structure and ground state.", "r²SCAN can make the volume of a compound of divalent Eu 5% too small. It also binds trivalent Eu too weakly, by about 0.6 eV for each Eu atom beyond its usual error, in our test against measurement."], "caution": "The crystal's structure or ground state is in some doubt; see the notes after the results.", "structure": {"cell": {"a": 4.873, "b": 5.303, "c": 6.925, "alpha": 106.29, "beta": 106.17, "gamma": 90.6}, "sites": [["Eu", "1a", 0, 0, 0], ["V", "2i", 0.3472, 0.3504, 0.7339], ["O", "2i", 0.3688, 0.2787, 0.5055], ["F", "2i", 0.0157, 0.166, 0.7133], ["F", "2i", 0.1551, 0.6474, 0.7615], ["F", "2i", 0.3188, 0.4263, 0.0962], ["F", "2i", 0.4675, 0.9111, 0.1661]], "relaxed_in": "r²SCAN+rVV10", "starting_structure": "a guess, made by putting other elements into another crystal's structure, and relaxing or resizing it with learned potentials"}, "values": {"filled_shells": {"Eu 5d": {"electrons_per_atom": 0.7, "centre_eV": -6.41, "lower_mark_eV": -7.3, "upper_mark_eV": -4.7}, "Eu 4f": {"electrons_per_atom": 6.5, "centre_eV": -0.77, "lower_mark_eV": -1.1, "upper_mark_eV": -0.4}, "V 3d": {"electrons_per_atom": 2.8, "centre_eV": -5.71, "lower_mark_eV": -7.2, "upper_mark_eV": -2.2}, "O 2p": {"electrons_per_atom": 4.4, "centre_eV": -4.34, "lower_mark_eV": -6.0, "upper_mark_eV": -3.5}, "F 2p": {"electrons_per_atom": 5.5, "centre_eV": -5.58, "lower_mark_eV": -7.1, "upper_mark_eV": -4.1}}, "states_at_the_fermi_level_per_eV_per_atom": 0.67, "mean_states_per_eV_per_atom_in_ranges_from_the_fermi_level": {"−1.5 to 0 eV": 0.36, "−0.3 to 0 eV": 0.27, "0 to 0.3 eV": 0.5, "0 to 1.5 eV": 0.2}, "shares_at_the_fermi_level_percent": {"V 3d": 55, "Eu 4f": 32, "F 2p": 11, "Eu 5d": 1, "the rest": 1}, "states_at_the_fermi_level_per_eV_per_atom_of_its_element": {"Eu 5d": 0.062, "Eu 4f": 2.75, "V 3d": 2.4, "O 2p": 0.003, "F 2p": 0.12}}, "ground_state": {"method": "r²SCAN+rVV10", "program": "our DFT code", "energy_above_hull_meV_per_atom": 0, "magnetic_order": "ferromagnetic", "kind_of_order_is_decided_in_this_method": false}, "notes_on_the_results": {"notes": ["Within 1.5 eV of the Fermi level the density of states, per eV and atom and averaged over about 0.1 eV, is highest (1.17) at −0.60 eV. It stays above half of that from −0.68 to −0.48 eV. Unaveraged, it is under 0.002, as in a gap or a very light band, from about −3.23 to −1.13 eV.", "The remaining notes are on the crystal's structure and ground state.", "The crystal's relaxation moved far from the starting structure.", "Its Eu has a moment of about 6 μB, which marks it as trivalent, or nearly so. The real trivalent ion has no moment in its ground state, since its orbital moment, which is left out here, cancels its spin. r²SCAN+rVV10 also puts its one empty majority-spin 4f level at or just above the Fermi level, which closes any real gap or makes it far too narrow.", "The magnetic order is undecided, since the lowest states are too close to rank with confidence.", "The ground state's Fermi level lies about 0.1 eV above a gap of about 0.4 eV, with 1 electron between them for every 13 atoms. r²SCAN puts europium's filled 4f states too high, which often closes a gap, and then makes its magnetic order unreliable. In that functional the crystal's electrons nearly fill whole bands, so the real one may well be a semiconductor.", "r²SCAN+rVV10 can choose the wrong magnetic order in a metal."]}, "run_times": {"this_property": ["Our DFT code, r²SCAN+rVV10 single point with density of states (13 atoms, 336 k-points, 2,002-point k-mesh for the density of states, spin-polarised): 2.5 min on 16 vCPUs (AMD EPYC)."]}}